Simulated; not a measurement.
{"formula": "C16H12CdN10S2", "space_group": "P-1", "property": "surface energy and band edges", "of": {"face": "(0 0 1)", "termination": "H, with CH at 0.90 Å, H at 1.23 Å, half a plane of C at 1.41 Å, half a plane of C at 1.60 Å, N at 2.53 Å, C at 2.75 Å and C at 3.17 Å beneath it as cut"}, "method": {"name": "r²SCAN+rVV10 on a slab, with HSE06 for the band edges that are marked so", "program": "dft", "known_error": "In our tests on ten faces, ionisation energies were on average 0.4 eV off in HSE06 and 0.8 in r²SCAN, and up to 1.1 and 1.7 too low (MgO), and seven faces' affinities 0.3 and 0.4 eV off on average, and up to 0.9 and 1.2; the surface energy is untested."}, "notes": ["Layers, chains or molecules can stay where the learned potential left them, with forces under the limit, so the outer atoms' moves are unsure.", "The cut isn't flat, but goes round some atoms.", "The cut breaks no bond between nearest neighbours.", "The slab is bare and stoichiometric. A learned potential (PET-OMat) chose its cut and starting positions, from which r²SCAN+rVV10 relaxed it, with its middle held. A reconstruction may have been missed.", "The remaining notes are on the crystal's structure and ground state.", "The gap in r²SCAN+rVV10 is typically 20 to 30% too narrow, by our tests."], "values": {"surface_energy_J_per_m2": 0.17, "ionisation_energy_eV": 5.01, "electron_affinity_eV": 1.73, "ionisation_energy_hse06_eV": 5.45, "electron_affinity_hse06_eV": 1.31, "gap_at_face_eV": 3.28, "tensile_surface_stress_averaged_over_directions_N_per_m": 0.0, "outer_atoms_move_out_from_slab_middle_A": {"H": -0.1}}, "structure": {"cell": {"a": 5.705, "b": 8.156, "c": 10.17, "alpha": 86.59, "beta": 80.99, "gamma": 90.79}, "sites": [["Cd", "1a", 0, 0, 0], ["C", "2i", 0.0106, 0.596, 0.6704], ["C", "2i", 0.0628, 0.3509, 0.8174], ["C", "2i", 0.0883, 0.2013, 0.4866], ["C", "2i", 0.1413, 0.7881, 0.4447], ["C", "2i", 0.158, 0.3003, 0.3714], ["C", "2i", 0.2408, 0.5034, 0.1134], ["C", "2i", 0.2921, 0.6766, 0.4944], ["C", "2i", 0.4615, 0.0542, 0.1632], ["N", "2i", 0.0519, 0.723, 0.0733], ["N", "2i", 0.0503, 0.5097, 0.213], ["N", "2i", 0.2293, 0.5816, 0.6064], ["N", "2i", 0.2447, 0.6303, 0.0282], ["N", "2i", 0.2895, 0.0722, 0.1149], ["H", "2i", 0.2015, 0.8633, 0.3539], ["H", "2i", 0.2137, 0.1183, 0.5232], ["H", "2i", 0.2205, 0.3087, 0.7579], ["H", "2i", 0.338, 0.2997, 0.3186], ["H", "2i", 0.3665, 0.4051, 0.1051], ["H", "2i", 0.4709, 0.66, 0.4427], ["S", "2i", 0.3023, 0.9634, 0.7658]], "relaxed_in": "r²SCAN+rVV10", "starting_structure": "a measured one from the Crystallography Open Database", "slab": {"atoms": 123, "thickness_A": 30.1, "surface_cell": {"a": 5.7, "b": 8.16, "gamma": 90.8}}}, "ground_state": {"method": "r²SCAN+rVV10", "program": "dft", "energy_above_hull_meV_per_atom": 259, "magnetic_order": "none"}, "notes_on_the_results": {"notes": ["The remaining notes are on the crystal's structure and ground state.", "Its volume ends 5% smaller than in the measured structure from which it began. The calculation leaves out thermal and zero-point expansion."]}, "run_times": {"this_property": ["The learned potential PET-OMat, first guess at the structure, which DFT may not use (41 atoms): 19 s on 4 vCPUs (AMD EPYC).", "The learned potential PET-OMat, screening and relaxations of candidate slabs, 4 runs: from 2.1 min (at most 128 atoms, 1 face) to 12 min (at most 128 atoms, 12 faces) on 16 vCPUs, summing to 24 min.", "r²SCAN+rVV10 relaxation in a fixed cell, 6 runs (6 k-points, cell with vacuum): from 41 s (123 atoms, 6 steps) to 3.2 min (123 atoms, 26 steps) on 16 vCPUs (Intel Xeon), summing to 11 min.", "r²SCAN+rVV10 single point, 13 runs: from 7 s (41 atoms, 24 k-points) to 47 s (123 atoms, 12 k-points, cell with vacuum) on 16 vCPUs (Intel Xeon), summing to 5.2 min.", "r²SCAN+rVV10 single point with band energies, 5 runs: from 5 s (41 atoms, 12 k-points, bands at 1 k-point) to 1.7 min (123 atoms, 8 k-points, bands at 22 k-points, cell with vacuum) on 16 vCPUs (Intel Xeon), summing to 4.8 min.", "HSE06 single point with band energies (41 atoms, 12 k-points, bands at 2 k-points): 37 s on 16 vCPUs (Intel Xeon).", "HSE06 single point, 3 runs (82 atoms, cell with vacuum): from 56 s (3 k-points) to 2.1 min (6 k-points) on 16 vCPUs (Intel Xeon), summing to 4.4 min.", "Together these used 13 vCPU-hours.", "These runs were for 3 cuts of its faces together."]}}